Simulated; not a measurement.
{"formula": "Ba4SrSn5O15", "space_group": "P4/mmm", "property": "surface energy and band edges", "of": {"face": "(1 0 1)", "terminations": ["half a plane of O, with BaSnO at 0.40 Å, 2 O at 0.81 Å and SrSnO at 1.21 Å beneath it as cut", "half a plane of O, with BaSnO at 0.40 Å, 2 O at 0.80 Å, BaSnO at 1.20 Å, 2 O at 1.61 Å, BaSnO at 2.01 Å, 2 O at 2.42 Å and SrSnO at 2.82 Å beneath it as cut"]}, "method": {"name": "r²SCAN on a slab", "program": "dft"}, "notes": ["The cut leaves half of one plane on each side, and a face that ends in a whole plane can have very different values.", "The slab's two sides differ, so its energy and stress are their means, and any pair of numbers is in the order of the terminations.", "The slab is bare and stoichiometric. A learned potential (PET-OMat) chose its cut.", "The values leave out spin–orbit coupling.", "The remaining notes are on the crystal's structure and ground state.", "The gap of an oxide of Zn, Cd, In or tetravalent Sn in r²SCAN is often half the real one."], "caution": "Some of these results are doubtful; see the notes after them.", "structure": {"cell": {"a": 4.117, "c": 20.585}, "sites": [["Ba", "2g", 0, 0, 0.1979], ["Ba", "2g", 0, 0, 0.3994], ["Sr", "1a", 0, 0, 0], ["Sn", "1d", 0.5, 0.5, 0.5], ["Sn", "2h", 0.5, 0.5, 0.098], ["Sn", "2h", 0.5, 0.5, 0.2989], ["O", "1c", 0.5, 0.5, 0], ["O", "2e", 0, 0.5, 0.5], ["O", "2h", 0.5, 0.5, 0.1985], ["O", "2h", 0.5, 0.5, 0.3995], ["O", "4i", 0, 0.5, 0.0963], ["O", "4i", 0, 0.5, 0.2988]], "relaxed_in": "r²SCAN", "starting_structure": "a calculated one from the Materials Project", "slab": {"atoms": 125, "thickness_A": 20.2, "surface_cell": {"a": 4.12, "b": 20.99, "gamma": 90.0}}}, "values": {"mean_surface_energy_J_per_m2": null, "ionisation_energy_eV": null, "electron_affinity_eV": null}, "ground_state": {"method": "r²SCAN", "program": "dft", "energy_above_hull_meV_per_atom": 7, "magnetic_order": "none"}, "notes_on_the_results": {"notes": ["As cut, the slab has an electric field inside, from a polar cut or from charge that passes between its sides, and it wasn't relaxed. Another termination of this face needn't have one. Such a field tilts a slab's levels, and makes its energy depend on its thickness. So its figures are unreliable, and none is given as a value.", "The cut breaks 20.8 Ba–O (2.91 to 2.93 Å), 6.9 Sn–O (2.06 to 2.07 Å) and 4.6 Sr–O (2.86 to 2.91 Å) bonds per nm², for the two new faces together."], "on_the_method": {"known_error": "None applies, since it gives no value."}}, "run_times": {"this_property": ["The learned potential PET-OMat, first guess at the structure, which DFT may not use (25 atoms): 13 s on 4 vCPUs (AMD EPYC).", "The learned potential PET-OMat, screening and relaxations of candidate slabs, 5 runs: from 40 s (at most 128 atoms, 1 face) to 6.3 min (at most 128 atoms, 12 faces) on 16 vCPUs, summing to 12 min.", "r²SCAN single point, 23 runs: from 21 s (50 atoms, 25 k-points, cell with vacuum) to 14 min (125 atoms, 42 k-points, cell with vacuum) on 16 vCPUs (Intel Xeon), summing to 1.7 h.", "r²SCAN single point, 12 runs: from 16 s (25 atoms, 30 k-points) to 5.6 min (25 atoms, 714 k-points) on 4 vCPUs, summing to 15 min.", "r²SCAN relaxation in a fixed cell, 3 runs (cell with vacuum): from 16 s (25 atoms, 16 k-points, 5 steps) to 2.2 min (75 atoms, 4 k-points, 6 steps) on 4 vCPUs (Intel Xeon), summing to 3.1 min.", "r²SCAN relaxation in a fixed cell, 9 runs (cell with vacuum): from 40 s (50 atoms, 36 k-points, 4 steps) to 13 min (125 atoms, 18 k-points, 8 steps) on 16 vCPUs (Intel Xeon), summing to 42 min.", "r²SCAN single point with band energies, 3 runs (cell with vacuum): from 63 s (50 atoms, 49 k-points, bands at 23 k-points) to 6.7 min (125 atoms, 14 k-points, bands at 15 k-points) on 16 vCPUs (Intel Xeon), summing to 8.9 min.", "r²SCAN single point with band energies, 2 runs (25 atoms, bands at 1 k-point): 14 s (25 k-points) and 18 s (36 k-points) on 4 vCPUs (Intel Xeon).", "HSE06 single point with band energies (25 atoms, 36 k-points, bands at 1 k-point): 20 s on 16 vCPUs (AMD EPYC).", "HSE06 single point, 4 runs (cell with vacuum): from 43 s (25 atoms, 16 k-points) to 6.2 min (75 atoms, 5 k-points) on 16 vCPUs (Intel Xeon), summing to 13 min.", "Together these used 49 vCPU-hours.", "These runs were for 8 cuts of its faces together."]}}